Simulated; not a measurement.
{"formula": "C14H16O5", "space_group": "P-1", "property": "orbital make-up of the electronic states", "method": {"name": "r²SCAN+rVV10, with Löwdin's projections of the states", "program": "our DFT code", "known_error": "In our tests on 61 crystals, our DFT code and VASP agreed within 0.05 eV on a centre and 1 point on a share nine times in ten, but another choice of orbitals often changes a share by 10 to 60% of itself, and typically moves a centre by 0.1 eV, or by 0.3 for an early metal's d and 0.7 for a metal's p."}, "notes": ["Our DFT code projects the states on free atoms' orbitals, made orthogonal by Löwdin's method, and our own script averages over energy, so counts and shares are approximate.", "A shell's centre is the mean energy of the middle 80% of its filled states, over all its element's atoms, and its marks are the means around their 10% and 90% points. Its count includes its share of the bonds, so a formally empty shell has one too.", "What a shell has below the lowest energy that is counted, as in the 2s bands of N, O and F, is left out, so its count can be short.", "Energies are from the valence-band top, and states are counted down to −12 eV. A shell may have gaps between its marks, so its centre is a mean and needn't be a level. Weight in a distant band can pull a mark far out, and the centre too.", "The shares of the highest filled and the lowest empty state are means over any states that are degenerate with them. Those within 0.3 eV can differ, since a flatter band nearby can outweigh that state.", "The rest of the states lies in shells that aren't named, such as most elements' outer s, or in no orbital, as between the atoms.", "The remaining notes are on the crystal's structure and ground state.", "In a crystal of molecules, the gap in r²SCAN+rVV10 was typically 35 to 45% narrower than by G₀W₀ in our tests."], "values": {"filled_shells": {"C 2p": {"electrons_per_atom": 2.7, "centre_eV": -4.57, "lower_mark_eV": -8.9, "upper_mark_eV": -1.1}, "H 1s": {"electrons_per_atom": 0.6, "centre_eV": -5.04, "lower_mark_eV": -9.2, "upper_mark_eV": -2.0}, "O 2p": {"electrons_per_atom": 4.5, "centre_eV": -3.55, "lower_mark_eV": -7.7, "upper_mark_eV": -0.5}}, "shares_within_0.3_eV_of_the_valence_band_top_percent": {"O 2p": 64, "C 2p": 29, "H 1s": 3, "the rest": 4}, "shares_within_0.3_eV_of_the_conduction_band_bottom_percent": {"C 2p": 76, "O 2p": 19, "H 1s": 1, "the rest": 4}, "shares_of_the_highest_filled_state_percent": {"O 2p": 65, "C 2p": 29, "H 1s": 3, "the rest": 3}, "shares_of_the_lowest_empty_state_percent": {"C 2p": 76, "O 2p": 18, "H 1s": 1, "the rest": 4}}, "structure": {"cell": {"a": 6.379, "b": 9.649, "c": 10.888, "alpha": 69.45, "beta": 84.65, "gamma": 72.94}, "sites": [["C", "2i", 0.0242, 0.253, 0.3768], ["C", "2i", 0.0473, 0.2294, 0.1049], ["C", "2i", 0.0717, 0.1994, 0.9789], ["C", "2i", 0.1018, 0.13, 0.7485], ["C", "2i", 0.1024, 0.8279, 0.196], ["C", "2i", 0.1169, 0.7941, 0.0814], ["C", "2i", 0.2116, 0.5313, 0.583], ["C", "2i", 0.2376, 0.1848, 0.3165], ["C", "2i", 0.2438, 0.237, 0.1666], ["C", "2i", 0.2753, 0.1612, 0.9205], ["C", "2i", 0.2762, 0.4002, 0.1228], ["C", "2i", 0.2898, 0.126, 0.8063], ["C", "2i", 0.3978, 0.4014, 0.2389], ["C", "2i", 0.422, 0.2437, 0.3459], ["H", "2i", 0.1133, 0.1026, 0.6594], ["H", "2i", 0.1169, 0.4863, 0.1063], ["H", "2i", 0.1533, 0.5663, 0.4827], ["H", "2i", 0.1638, 0.9961, 0.427], ["H", "2i", 0.2485, 0.8226, 0.2431], ["H", "2i", 0.2733, 0.7619, 0.0356], ["H", "2i", 0.2477, 0.4073, 0.6289], ["H", "2i", 0.3014, 0.4911, 0.2767], ["H", "2i", 0.3534, 0.5723, 0.5827], ["H", "2i", 0.3664, 0.4243, 0.0311], ["H", "2i", 0.3934, 0.159, 0.145], ["H", "2i", 0.4238, 0.1564, 0.9645], ["H", "2i", 0.4477, 0.0957, 0.7614], ["H", "2i", 0.4233, 0.8376, 0.6669], ["H", "2i", 0.4417, 0.5798, 0.7893], ["H", "2i", 0.5016, 0.1522, 0.5305], ["O", "2i", 0.0361, 0.5952, 0.6593], ["O", "2i", 0.0691, 0.8287, 0.5394], ["O", "2i", 0.1308, 0.7512, 0.8414], ["O", "2i", 0.2858, 0.0225, 0.3718], ["O", "2i", 0.4111, 0.2503, 0.4738]], "relaxed_in": "r²SCAN+rVV10", "starting_structure": "a measured one from the Crystallography Open Database"}, "ground_state": {"method": "r²SCAN+rVV10", "program": "our DFT code", "energy_above_hull_meV_per_atom": 194, "magnetic_order": "none"}, "notes_on_the_results": {"notes": ["The remaining notes are on the crystal's structure and ground state.", "Its volume ends 6% smaller than in the measured structure from which it began. The calculation leaves out thermal and zero-point expansion."]}, "run_times": {"this_property": ["Our DFT code, r²SCAN+rVV10 single point with density of states (70 atoms, 36 k-points, 378-point k-mesh for the density of states): 2.0 min on 16 vCPUs (AMD EPYC)."]}}